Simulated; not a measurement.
{"formula": "CaCd3(CO3)4", "space_group": "R32", "property": "relaxed structure and formation energy", "method": {"name": "r²SCAN", "program": "dft", "known_error": "On oxides and halides in our tests, it missed measured formation enthalpies by 0.07 eV per atom and volumes by 1% on average. Its competing phases and elements may have used any of our builds. Put on one zero, their energies agreed within 0.13 meV per atom in nine of ten, but about one magnetic run in fifty ended in another state."}, "notes": ["A learned potential took the relaxation's first steps, and DFT finished it. No distortion of lower symmetry was looked for, except any that an order of spins or orbitals brings, so the crystal may be unstable against one.", "The hull is built from a list of measured and predicted phases of these elements, in the same method. Most of those were relaxed by a learned potential and then loosely by DFT, which in a few left the potential's cell as it was.", "A label such as C1 counts that element's sites, in the structure's order.", "The formation energy is relative to fcc Ca, hcp Cd, graphite and O₂ molecules.", "Our list of phases has no other structure of this formula, so none was compared.", "The gap in r²SCAN is typically 20 to 30% too narrow, by our tests."], "values": {"formation_energy_eV_per_atom": -1.713, "energy_above_hull_meV_per_atom": 26, "cohesive_energy_eV_per_atom": 5.2, "band_gap_eV": 3.77, "gap_is_direct": false, "least_direct_gap_eV": 4.39, "density_g_per_cm3": 4.27, "volume_Å3_per_atom": 12.02, "magnetic_order": "none", "dimensions_of_bonding": 3, "is_polar": false, "nearest_neighbours_Å": {"C–O": 1.28, "Cd–O": 2.25, "Ca–O": 2.43}, "neighbours": {"Ca": "6 O at 2.43 Å [CaO₆ trigonal prism]", "Cd": "6 O (2 at 2.25, 2 at 2.29 and 2 at 2.32 Å) [CdO₆ octahedron, angles 72 to 110°]", "C1 and C2": "3 O at 1.28 to 1.29 Å", "O1 and O2": "1 C at 1.28 Å and 2 Cd at 2.29 to 2.32 Å", "O3": "1 C at 1.29 Å, 1 Cd at 2.25 Å and 1 Ca at 2.43 Å"}, "shortest_distances_of_other_pairs_Å": {"Cd–Cd": 3.74}, "lowest_mixture_of_other_formulas": [{"formula": "CdCO3", "space_group": "R-3c", "share_of_atoms": 0.5, "formation_energy_eV_per_atom": -1.508, "structure_is_from": "the Materials Project"}, {"formula": "CaCd(CO3)2", "space_group": "R-3", "share_of_atoms": 0.5, "formation_energy_eV_per_atom": -1.971, "structure_is_from": "the Materials Project"}], "energy_above_that_mixture_meV_per_atom": 26}, "structure": {"cell": {"a": 9.971, "c": 8.374}, "sites": [["Ca", "3a", 0, 0, 0], ["Cd", "9d", 0.5226, 0, 0], ["C", "3b", 0, 0, 0.5], ["C", "9e", 0.4725, 0, 0.5], ["O", "9e", 0.601, 0, 0.5], ["O", "9e", 0.8714, 0, 0.5], ["O", "18f", 0.0114, 0.2029, 0.8303]], "relaxed_in": "r²SCAN", "before_relaxation": {"source": "a calculated one from the Alexandria database", "space_group": "R32", "cell": {"a": 10.107, "c": 8.512}, "sites": [["Ca", "3a", 0, 0, 0], ["Cd", "9d", 0.5216, 0, 0], ["C", "3b", 0, 0, 0.5], ["C", "9e", 0.4737, 0, 0.5], ["O", "9e", 0.6017, 0, 0.5], ["O", "9e", 0.8718, 0, 0.5], ["O", "18f", 0.0131, 0.2032, 0.8305]]}}, "notes_on_the_results": {"notes": ["Through its 6 O, Ca shares corners with 6 Cd and 6 C. Through its 6 O, Cd shares edges with 2 Cd, and corners with 2 Ca and 6 C. Through its 3 O, C1 shares corners with 6 Cd. Through its 3 O, C2 shares corners with 2 Ca and 4 Cd.", "No moments survive from a start with parallel spins.", "The band gap is indirect, from the zone-boundary point k = (0, 1, 0.5) to Γ. The least direct gap lies at Γ. Here k is in the reciprocal axes of the conventional cell."]}, "run_times": {"relaxation_and_ground_state": ["The learned potential PET-MAD, first guess at the structure, which DFT may not use (20 atoms): 9 s on 4 vCPUs (AMD EPYC).", "r²SCAN single point, 2 runs (20 atoms): 29 s (160 k-points) and 46 s (54 k-points, spin-polarised) on 4 vCPUs (Intel Xeon).", "r²SCAN relaxation (20 atoms, 54 k-points, 4 steps): 30 s on 4 vCPUs (Intel Xeon).", "r²SCAN single point with band energies (20 atoms, 54 k-points, bands at 50 k-points): 16 s on 16 vCPUs (Intel Xeon).", "r²SCAN single point with band energies (20 atoms, 54 k-points, bands at 6 k-points): 23 s on 4 vCPUs (Intel Xeon).", "Together these used 13 vCPU-minutes."]}}